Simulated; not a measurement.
{"material": "amorphous In₆₂Ge₁₈Sn₁₃Zn₇ oxide", "family": "amorphous oxide semiconductors", "design": {"base": "In", "second": "Sn", "second_percent": 13, "third": "Zn", "third_percent": 7, "fourth": "Ge", "fourth_percent": 18}, "nominal_atomic_percent": {"Ge": 6.87, "In": 23.66, "O": 61.83, "Sn": 4.96, "Zn": 2.67}, "method": "One cell of this glass, which learned potentials quenched from the melt and DFT then relaxed. One cell's values scatter about the glass's. Springs kept the hot anions from pairing. So fast a quench leaves more disorder than a real glass has, and the composition may really crystallise or unmix. VASP then calculated the cells in r²SCAN+rVV10 at one k-point, without spin. A cell counts as relaxed if no force is over 0.15 eV/Å. A learned potential proposes how the ions follow a strain or a field, and directions in which it slides are pinned. That can leave one cell's modulus a fifth too high. The moduli are Voigt's averages, an upper bound. Neighbours are counted within 1.32 times the cation's usual distance to its three nearest anions, and their means are over the cations. The mean bond length averages each kind of bond's median. The formation energy is from the elements' crystals and molecules, whose runs had their own cutoff and k-meshes, with no correction. The electrons' responses are plain r²SCAN's. ε∞ is from our DFT code, by perturbation theory on a 3×3×3 mesh, with the cells as VASP had relaxed them. The ions' part of κ is VASP's, with Born charges from a finite field at one k-point. The spectrum is VASP's, of independent electrons on a 3×3×3 mesh, with the empty bands raised by HSE06's shift. Tauc's line is fitted where α is 30,000 to 200,000 per cm, and no gap is given where it ends well below the cells' lowest transitions. The index is at 633 nm, from our DFT code's ε∞, with that spectrum's dispersion.", "check_against_measurements": {"summary": "Against measurements on dense films and bulk glasses of oxides and oxynitrides, this method's mean error, and its root-mean-square error in a change, were: density 1% low and 5% (45 cases); Young's modulus 18% low and 21% (29 cases); index 1% high and 3% (34 cases); dielectric constant κ 3% low and 37% (76 cases); Tauc gap 13% low and 23% (31 cases, and 1 with no value). Over amorphous materials of all sorts, they were 1% high and 2% for 50 bond lengths, and 1% high and 13% for 53 coordination numbers. No formation energy or thermal conductivity was compared. Those cases had ε∞ from VASP's finite field at one k-point, so the index and κ with our DFT code's ε∞ haven't been compared with measurements.", "properties": {"density": {"bar": "met", "least_change_taken_as_resolved": "12%"}, "Young's modulus": {"bar": "missed, with an error in a change of 21% (23% among films), against a bar of 11% and 64% for predicting no change", "least_change_taken_as_resolved": "26%"}, "refractive index": {"bar": "missed, with an error in a change of 4.1% among films, against a bar of 3.5% and 19% for predicting no change", "least_change_taken_as_resolved": "7%"}, "dielectric constant κ": {"bar": "missed, with an error in a change of 37% (45% among films), against a bar of 15% and 90% for predicting no change", "least_change_taken_as_resolved": "57%"}, "mean bond length": {"bar": "missed, with an error in a change of 2.7% among films, against a bar of 2% and 22% for predicting no change", "least_change_taken_as_resolved": "4%"}, "mean coordination number": {"bar": "missed, with an error in a change of 13% (15% among films), against a bar of 10% and 69% for predicting no change", "least_change_taken_as_resolved": "17%"}}}, "atoms_in_the_cell": {"Ge": 7, "In": 24, "O": 63, "Sn": 5, "Zn": 3}, "density_g_per_cm3": 6.296, "youngs_modulus_gpa": 97.855, "mean_coordination": 5.333, "mean_bond_length_angstrom": 2.082, "formation_energy_ev_per_atom": -1.776, "static_dielectric_constant": 14.456, "refractive_index": 2.082, "bulk_modulus_gpa": 91.967, "shear_modulus_gpa": 36.992, "electronic_dielectric_constant": 4.126, "hse06_gap_between_levels_at_gamma_ev": 2.435, "failures": [], "structure_from_the_learned_potential": {"cubic_cell_side_angstrom": 11.049, "positions_angstrom": {"Ge": [[2.222, 1.105, 10.955], [5.072, 10.357, 3.72], [3.65, 6.893, 6.211], [4.06, 6.523, 1.668], [2.438, 2.776, 4.758], [8.776, 9.998, 5.719], [8.648, 6.78, 0.452]], "In": [[6.39, 1.52, 5.12], [10.842, 10.694, 8.055], [1.573, 2.981, 7.863], [7.891, 1.649, 8.166], [8.129, 4.09, 2.704], [3.417, 5.93, 9.596], [5.802, 8.503, 10.528], [8.733, 0.81, 2.617], [3.188, 9.878, 1.219], [9.395, 4.711, 8.079], [4.834, 3.775, 7.503], [9.978, 8.776, 2.313], [0.199, 2.939, 2.165], [6.625, 7.362, 3.071], [0.487, 10.831, 4.339], [2.923, 9.098, 8.989], [2.129, 8.173, 3.719], [10.024, 2.74, 10.467], [3.12, 0.408, 6.561], [8.561, 10.282, 10.402], [5.879, 9.368, 6.806], [0.465, 5.253, 4.459], [6.617, 3.996, 10.697], [9.924, 2.433, 5.233]], "O": [[8.575, 7.258, 2.273], [4.25, 10.44, 8.05], [8.079, 2.101, 4.062], [10.677, 1.406, 3.416], [0.802, 9.52, 2.691], [2.012, 6.711, 5.431], [1.663, 3.749, 3.42], [9.919, 4.088, 3.754], [10.435, 7.387, 0.587], [3.269, 1.715, 9.697], [3.136, 1.047, 1.418], [3.847, 7.867, 10.365], [5.58, 5.188, 9.276], [7.841, 5.225, 0.853], [5.665, 2.268, 0.215], [4.918, 10.326, 0.037], [4.426, 6.205, 3.366], [5.739, 0.844, 3.16], [5.642, 7.041, 1.151], [7.79, 8.286, 10.977], [10.167, 9.349, 9.607], [7.912, 5.725, 7.097], [7.547, 8.613, 5.615], [9.816, 9.11, 6.876], [9.084, 2.542, 1.366], [3.127, 5.347, 0.746], [1.419, 9.289, 5.428], [9.103, 10.413, 1.3], [8.218, 3.399, 9.519], [0.701, 1.837, 0.313], [7.505, 0.086, 6.435], [2.029, 10.383, 10.585], [5.78, 2.073, 8.275], [9.573, 0.893, 9.287], [9.089, 6.308, 9.759], [7.139, 5.701, 4.183], [4.504, 8.239, 5.544], [3.473, 9.868, 3.287], [1.451, 0.838, 7.781], [10.266, 6.88, 5.061], [3.346, 7.223, 7.875], [0.886, 3.451, 5.804], [9.293, 10.044, 3.999], [4.504, 5.378, 6.015], [6.282, 9.32, 3.095], [3.279, 2.556, 6.453], [2.167, 1.006, 4.732], [11.025, 3.705, 8.92], [0.924, 6.553, 2.875], [11.008, 4.47, 0.805], [10.17, 0.382, 6.002], [2.864, 7.828, 1.74], [6.957, 0.031, 9.409], [8.952, 2.949, 6.927], [4.988, 10.904, 5.457], [10.871, 6.421, 7.728], [4.029, 3.023, 3.941], [6.093, 3.393, 5.799], [6.236, 8.244, 8.494], [3.051, 4.301, 8.461], [1.067, 8.797, 8.138], [6.067, 3.789, 2.527], [1.411, 6.672, 10.158]], "Sn": [[1.074, 6.067, 0.974], [5.352, 4.559, 4.284], [10.769, 7.49, 9.436], [0.355, 7.857, 6.415], [5.156, 0.896, 9.832]], "Zn": [[6.805, 6.476, 8.352], [8.344, 6.738, 5.562], [4.78, 2.207, 2.051]]}}, "structure_relaxed_by_dft": {"cubic_cell_side_angstrom": 11.011, "positions_angstrom": {"Ge": [[2.186, 1.122, 10.91], [5.074, 10.341, 3.677], [3.648, 6.868, 6.193], [4.067, 6.476, 1.655], [2.44, 2.771, 4.753], [8.746, 9.955, 5.692], [8.608, 6.763, 0.465]], "In": [[6.358, 1.528, 5.129], [10.794, 10.654, 8.029], [1.597, 2.949, 7.864], [7.856, 1.635, 8.147], [8.102, 4.086, 2.713], [3.428, 5.913, 9.56], [5.778, 8.503, 10.515], [8.661, 0.802, 2.607], [3.092, 9.85, 1.232], [9.371, 4.678, 8.038], [4.843, 3.783, 7.483], [9.989, 8.719, 2.318], [0.198, 2.927, 2.167], [6.625, 7.361, 3.089], [0.489, 10.79, 4.312], [2.905, 9.075, 8.98], [2.174, 8.134, 3.719], [9.962, 2.737, 10.443], [3.098, 0.373, 6.513], [8.54, 10.263, 10.396], [5.867, 9.331, 6.794], [0.471, 5.242, 4.449], [6.583, 3.976, 10.709], [9.896, 2.42, 5.217]], "O": [[8.569, 7.221, 2.293], [4.241, 10.413, 8.036], [8.046, 2.1, 4.066], [10.624, 1.396, 3.403], [0.857, 9.491, 2.657], [2.002, 6.685, 5.42], [1.677, 3.752, 3.401], [9.898, 4.077, 3.75], [10.402, 7.353, 0.567], [3.217, 1.732, 9.635], [3.089, 1.063, 1.422], [3.837, 7.834, 10.345], [5.579, 5.176, 9.26], [7.851, 5.191, 0.857], [5.599, 2.244, 0.185], [4.827, 10.297, 0.026], [4.371, 6.178, 3.372], [5.763, 0.862, 3.13], [5.656, 6.987, 1.153], [7.755, 8.288, 10.993], [10.107, 9.307, 9.559], [7.888, 5.699, 7.071], [7.497, 8.577, 5.545], [9.768, 9.047, 6.849], [9.013, 2.533, 1.366], [3.117, 5.296, 0.741], [1.44, 9.27, 5.418], [9.149, 10.381, 1.307], [8.166, 3.387, 9.483], [0.662, 1.833, 0.325], [7.471, 0.068, 6.429], [1.968, 10.359, 10.539], [5.745, 2.039, 8.197], [9.541, 0.891, 9.266], [8.984, 6.321, 9.694], [7.114, 5.673, 4.168], [4.502, 8.209, 5.5], [3.467, 9.848, 3.279], [1.443, 0.815, 7.736], [10.234, 6.879, 5.025], [3.347, 7.222, 7.851], [0.898, 3.443, 5.796], [9.279, 9.995, 3.974], [4.461, 5.34, 5.982], [6.264, 9.308, 2.994], [3.295, 2.52, 6.436], [2.158, 1.003, 4.694], [10.993, 3.674, 8.899], [0.896, 6.56, 2.863], [10.955, 4.462, 0.807], [10.128, 0.365, 5.99], [2.867, 7.785, 1.732], [6.924, 0.025, 9.4], [8.912, 2.928, 6.9], [4.978, 10.862, 5.424], [10.837, 6.377, 7.694], [4.037, 2.99, 3.924], [6.097, 3.413, 5.774], [6.241, 8.228, 8.486], [3.043, 4.31, 8.407], [1.063, 8.761, 8.108], [6.031, 3.806, 2.465], [1.408, 6.647, 10.113]], "Sn": [[1.079, 6.044, 0.97], [5.33, 4.546, 4.253], [10.72, 7.458, 9.395], [0.366, 7.826, 6.393], [5.104, 0.878, 9.757]], "Zn": [[6.901, 6.473, 8.431], [8.322, 6.715, 5.548], [4.748, 2.202, 2.03]]}}, "run_times": ["r²SCAN response to a field in our DFT code, 4 runs (100 to 102 atoms): 29 to 34 s each on one H100."]}